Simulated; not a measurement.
{"formula": "MgRhAs", "space_group": "P-62m", "property": "Bader charges", "method": {"name": "r²SCAN, with Bader's analysis of the density", "program": "our DFT code", "known_error": "In our tests on over 100 crystals, our DFT code's and VASP's mean charges of an element differed by 0.01 e in the median, and by about 0.3 e at most, in perchlorates, where our DFT code's match a calculation with all the electrons."}, "notes": ["Sites are numbered by element in the order of the structure's list, and are given only where an element's atoms differ by 0.05 e or more.", "A Bader charge is not an oxidation state: in a salt it's usually smaller, and in an alloy it also counts how the atoms share the space.", "Our own script averages the atoms' charges, and gives any maximum of the density on a bond between two like atoms of a non-metal or metalloid to those atoms.", "Electrons between the atoms, as in an electride, count as an atom's unless the density has a maximum there."], "structure": {"cell": {"a": 6.568, "c": 3.849}, "sites": [["Mg", "3f", 0.4196, 0, 0], ["Rh", "3g", 0.7576, 0, 0.5], ["As", "1a", 0, 0, 0], ["As", "2d", "1/3", "2/3", 0.5]], "relaxed_in": "r²SCAN", "starting_structure": "a calculated one from the Alexandria database"}, "values": {"mean_charges_e": {"Mg": 1.67, "Rh": -0.62, "As": -1.04}, "charges_of_unlike_sites_e": {"As1": -0.4, "As2": -1.36}, "mean_basin_volumes_Å3": {"Mg": 5.7, "Rh": 19.7, "As": 22.5}}, "ground_state": {"method": "r²SCAN", "program": "our DFT code", "energy_above_hull_meV_per_atom": 59, "magnetic_order": "none"}, "run_times": {"this_property": ["Our DFT code, r²SCAN single point with Bader charges (9 atoms, 832 k-points): 30 s on 4 vCPUs (AMD EPYC)."]}}